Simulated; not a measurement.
{"series": "recombinative desorption, as the cover of the other sites changes (reaction: Cl* + H* → HCl(g); crystal: Si; face: (001)-2×1 in a cell of four dimers; at neighbouring atoms of two dimers in one row (Si–Cl and Si–H))", "what_changes": "the cover of the other sites", "about": "These values are gathered from the members' own records, and the series may have further members that aren't given here. A pair of members is compared in the methods that have both. The methods disagree on it if two put it in opposite orders, each by more than any stated margin, and it's otherwise too close to tell if one is within that margin. Signs are counted likewise. A percentage is null where the mean size is within the margin. Agreement between methods doesn't show that they're right.", "quantities": [{"quantity": "the largest rise on the whole way from the reactants to the products, any desorption included, in eV", "methods_and_checks": [{"for": ["H"], "about": "Plane-wave PAW DFT on slabs in the DFT code, with no zero-point terms. A learned potential proposed the structures, r²SCAN+rVV10 converged them, and any other method is a single point on those. This sort of step missed our check against measurements. Against 6 measured barriers to the desorption of H₂ from Si, Ge and diamond, and of HCl and HBr from Ge, with zero-point terms added and the lowest of our mechanisms for each, r²SCAN+rVV10 was off by 0.33 eV on average (15% of their mean size), and too high in 4. On the same structures the error was 0.34 eV (15%) in HSE06-D3(BJ), 0.43 eV (19%) in rev-vdW-DF2, 0.49 eV (21%) in RPBE. Of 8 differences over 0.3 eV between those cases, r²SCAN+rVV10 had the right sign in 8, and was off by 0.63 eV (39%) on average. Most of the references rest on desorption peaks with an assumed prefactor, and are uncertain by about 15%. The largest misses, on diamond, are each for one mechanism. RPBE has no dispersion term, so can put a state that dispersion binds, as it does a large adsorbed molecule, far too high. The methods' agreement is therefore also counted without it. A value “on a cluster” is a hybrid's on the slab, corrected to the named method on a cluster that is cut from it, and so isn't independent of that hybrid's."}, {"for": ["none"], "about": "Plane-wave PAW DFT on slabs in the DFT code, with no zero-point terms. A learned potential proposed the structures, r²SCAN+rVV10 converged them, and any other method is a single point on those. This sort of step missed our check against measurements. Against 6 measured barriers to the desorption of H₂ from Si, Ge and diamond, and of HCl and HBr from Ge, with zero-point terms added and the lowest of our mechanisms for each, r²SCAN+rVV10 was off by 0.33 eV on average (15% of their mean size), and too high in 4. On the same structures the error was 0.34 eV (15%) in HSE06-D3(BJ), 0.43 eV (19%) in rev-vdW-DF2, 0.49 eV (21%) in RPBE. Of 8 differences over 0.3 eV between those cases, r²SCAN+rVV10 had the right sign in 8, and was off by 0.63 eV (39%) on average. Most of the references rest on desorption peaks with an assumed prefactor, and are uncertain by about 15%. The largest misses, on diamond, are each for one mechanism. RPBE has no dispersion term, so can put a state that dispersion binds, as it does a large adsorbed molecule, far too high. The methods' agreement is therefore also counted without it."}], "members": [{"member": "H", "note": "Its own record lists a doubt.", "r²SCAN+rVV10": 3.16, "CCSD(T) on a cluster": 3.19, "HSE06-D3(BJ)": 3.15, "rev-vdW-DF2": 3.1, "RPBE": 2.84, "ωB97M-V on a cluster": 3.19}, {"member": "none", "note": "No saddle was found.", "r²SCAN+rVV10": 2.8, "HSE06-D3(BJ)": 2.67, "rev-vdW-DF2": 2.35, "RPBE": 2.04}], "agreement": {"margin": 0.03, "all methods but CCSD(T) on a cluster and RPBE and ωB97M-V on a cluster": {"on_each_member's_sign": {"agree": 2, "disagree": 0}, "on_each_pair's_order": {"agree": 1, "disagree": 0}}, "all methods": {"on_each_member's_sign": {"agree": 2, "disagree": 0}, "on_each_pair's_order": {"agree": 1, "disagree": 0}}, "HSE06-D3(BJ) against r²SCAN+rVV10": {"on_each_member's_sign": {"agree": 2, "disagree": 0}, "on_each_pair's_order": {"agree": 1, "disagree": 0}, "mean_difference": -0.07, "mean_absolute_difference_as_percent_of_the_mean_size": 2.3, "mean_absolute_difference_in_changes_between_members_as_percent_of_their_mean_size": 33.3}, "rev-vdW-DF2 against r²SCAN+rVV10": {"on_each_member's_sign": {"agree": 2, "disagree": 0}, "on_each_pair's_order": {"agree": 1, "disagree": 0}, "mean_difference": -0.255, "mean_absolute_difference_as_percent_of_the_mean_size": 8.6, "mean_absolute_difference_in_changes_between_members_as_percent_of_their_mean_size": 108.3}, "RPBE against r²SCAN+rVV10": {"on_each_member's_sign": {"agree": 2, "disagree": 0}, "on_each_pair's_order": {"agree": 1, "disagree": 0}, "mean_difference": -0.54, "mean_absolute_difference_as_percent_of_the_mean_size": 18.1, "mean_absolute_difference_in_changes_between_members_as_percent_of_their_mean_size": 122.2}}}, {"quantity": "the reaction energy, in eV", "methods_and_checks": [{"for": ["H"], "about": "Plane-wave PAW DFT on slabs in the DFT code, with no zero-point terms. A learned potential proposed the structures, r²SCAN+rVV10 converged them, and any other method is a single point on those. This sort of step missed our check against measurements. Against 6 measured barriers to the desorption of H₂ from Si, Ge and diamond, and of HCl and HBr from Ge, with zero-point terms added and the lowest of our mechanisms for each, r²SCAN+rVV10 was off by 0.33 eV on average (15% of their mean size), and too high in 4. On the same structures the error was 0.34 eV (15%) in HSE06-D3(BJ), 0.43 eV (19%) in rev-vdW-DF2, 0.49 eV (21%) in RPBE. Of 8 differences over 0.3 eV between those cases, r²SCAN+rVV10 had the right sign in 8, and was off by 0.63 eV (39%) on average. Most of the references rest on desorption peaks with an assumed prefactor, and are uncertain by about 15%. The largest misses, on diamond, are each for one mechanism. RPBE has no dispersion term, so can put a state that dispersion binds, as it does a large adsorbed molecule, far too high. The methods' agreement is therefore also counted without it. A value “on a cluster” is a hybrid's on the slab, corrected to the named method on a cluster that is cut from it, and so isn't independent of that hybrid's."}, {"for": ["none"], "about": "Plane-wave PAW DFT on slabs in the DFT code, with no zero-point terms. A learned potential proposed the structures, r²SCAN+rVV10 converged them, and any other method is a single point on those. This sort of step missed our check against measurements. Against 6 measured barriers to the desorption of H₂ from Si, Ge and diamond, and of HCl and HBr from Ge, with zero-point terms added and the lowest of our mechanisms for each, r²SCAN+rVV10 was off by 0.33 eV on average (15% of their mean size), and too high in 4. On the same structures the error was 0.34 eV (15%) in HSE06-D3(BJ), 0.43 eV (19%) in rev-vdW-DF2, 0.49 eV (21%) in RPBE. Of 8 differences over 0.3 eV between those cases, r²SCAN+rVV10 had the right sign in 8, and was off by 0.63 eV (39%) on average. Most of the references rest on desorption peaks with an assumed prefactor, and are uncertain by about 15%. The largest misses, on diamond, are each for one mechanism. RPBE has no dispersion term, so can put a state that dispersion binds, as it does a large adsorbed molecule, far too high. The methods' agreement is therefore also counted without it."}], "members": [{"member": "H", "note": "Its own record lists a doubt.", "r²SCAN+rVV10": 3.16, "HSE06-D3(BJ)": 3.15, "rev-vdW-DF2": 3.1, "RPBE": 2.75}, {"member": "none", "r²SCAN+rVV10": 2.8, "HSE06-D3(BJ)": 2.67, "rev-vdW-DF2": 2.35, "RPBE": 2.04}], "agreement": {"margin": 0.03, "all methods but RPBE": {"on_each_member's_sign": {"agree": 2, "disagree": 0}, "on_each_pair's_order": {"agree": 1, "disagree": 0}}, "all methods": {"on_each_member's_sign": {"agree": 2, "disagree": 0}, "on_each_pair's_order": {"agree": 1, "disagree": 0}}, "HSE06-D3(BJ) against r²SCAN+rVV10": {"on_each_member's_sign": {"agree": 2, "disagree": 0}, "on_each_pair's_order": {"agree": 1, "disagree": 0}, "mean_difference": -0.07, "mean_absolute_difference_as_percent_of_the_mean_size": 2.3, "mean_absolute_difference_in_changes_between_members_as_percent_of_their_mean_size": 33.3}, "rev-vdW-DF2 against r²SCAN+rVV10": {"on_each_member's_sign": {"agree": 2, "disagree": 0}, "on_each_pair's_order": {"agree": 1, "disagree": 0}, "mean_difference": -0.255, "mean_absolute_difference_as_percent_of_the_mean_size": 8.6, "mean_absolute_difference_in_changes_between_members_as_percent_of_their_mean_size": 108.3}, "RPBE against r²SCAN+rVV10": {"on_each_member's_sign": {"agree": 2, "disagree": 0}, "on_each_pair's_order": {"agree": 1, "disagree": 0}, "mean_difference": -0.585, "mean_absolute_difference_as_percent_of_the_mean_size": 19.6, "mean_absolute_difference_in_changes_between_members_as_percent_of_their_mean_size": 97.2}}}]}